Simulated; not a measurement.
{"formula": "VP3O9", "space_group": "P2_12_12_1", "property": "relaxed structure and formation energy", "method": {"name": "r²SCAN+U (U = 1 eV on V)", "program": "dft", "known_error": "On oxides and halides with a U in our tests, it missed measured formation enthalpies by 0.03 eV per atom and volumes by 1% on average. Its competing phases and elements may have used any of our builds. Put on one zero, their energies agreed within 0.13 meV per atom in nine of ten, but about one magnetic run in fifty ended in another state."}, "notes": ["A learned potential took the relaxation's first steps, and DFT finished it. No distortion of lower symmetry was looked for, except any that an order of spins or orbitals brings, so the crystal may be unstable against one.", "The hull is built from a list of measured and predicted phases of these elements, in the same method. Most of those were relaxed by a learned potential and then loosely by DFT, which in a few left the potential's cell as it was.", "The energies of the metals with a U, and of O₂, F₂ and Cl₂, each have a shift that is fitted to measured formation enthalpies.", "A label such as P1 counts that element's sites, in the structure's order.", "The formation energy is relative to V's fitted energy, black P (measured enthalpies usually start from red P or else from white P, which lies higher) and O₂'s fitted energy.", "In our tests on oxides, the gap in r²SCAN with a U missed measured ones by 0.5 eV on average, and was about as often too wide as too narrow.", "r²SCAN+U can choose the wrong magnetic order, or give one to a crystal that really has none."], "caution": "Some of these results are doubtful; see the notes after them.", "structure": {"cell": {"a": 8.414, "b": 8.397, "c": 9.086}, "sites": [["V", "4a", 0.154, 0.125, 0.1106], ["P", "4a", 0.0226, 0.3178, 0.8285], ["P", "4a", 0.1891, 0.468, 0.301], ["P", "4a", 0.1984, 0.8166, 0.9173], ["O", "4a", 0.0398, 0.7647, 0.8295], ["O", "4a", 0.0752, 0.5953, 0.3433], ["O", "4a", 0.1077, 0.1826, 0.9003], ["O", "4a", 0.1124, 0.8878, 0.586], ["O", "4a", 0.1416, 0.4522, 0.7778], ["O", "4a", 0.1538, 0.8841, 0.0623], ["O", "4a", 0.159, 0.366, 0.1693], ["O", "4a", 0.1973, 0.0841, 0.3208], ["O", "4a", 0.2228, 0.3551, 0.4413]], "relaxed_in": "r²SCAN+U (U = 1 eV on V)", "before_relaxation": {"source": "a calculated one from the Alexandria database", "space_group": "P2_12_12_1", "cell": {"a": 8.509, "b": 8.535, "c": 9.362}, "sites": [["V", "4a", 0.1539, 0.1252, 0.1084], ["P", "4a", 0.0236, 0.3226, 0.8305], ["P", "4a", 0.1901, 0.4632, 0.3011], ["P", "4a", 0.197, 0.8215, 0.91], ["O", "4a", 0.0386, 0.7692, 0.8242], ["O", "4a", 0.0759, 0.5878, 0.3448], ["O", "4a", 0.1093, 0.1899, 0.9015], ["O", "4a", 0.111, 0.8914, 0.5852], ["O", "4a", 0.1416, 0.4561, 0.7791], ["O", "4a", 0.1527, 0.8882, 0.0521], ["O", "4a", 0.1599, 0.3639, 0.1709], ["O", "4a", 0.1985, 0.0805, 0.3158], ["O", "4a", 0.2252, 0.3489, 0.4366]]}}, "values": {"formation_energy_eV_per_atom": -2.449, "energy_above_hull_meV_per_atom": 22, "band_gap_eV": 1.79, "gap_is_direct": true, "least_direct_gap_eV": 1.79, "density_g_per_cm3": 2.98, "volume_Å3_per_atom": 12.34, "magnetic_order": "ferromagnetic", "kind_of_order_is_decided_in_this_method": false, "net_moment_μB_per_formula_unit": 2.0, "dimensions_of_bonding": 3, "is_polar": false, "nearest_neighbours_Å": {"P–O": 1.48, "V–O": 1.97}, "neighbours": {"V": "6 O at 1.97 to 2.09 Å [VO₆ octahedron, angles 85 to 96°]", "P1, P2 and P3": "4 O at 1.48 to 1.61 Å", "O1 and O5": "2 P at 1.58 to 1.61 Å (130 to 146° apart)", "O2, O3, O4, O6, O7 and O8": "1 P at 1.48 to 1.50 Å and 1 V at 1.97 to 2.09 Å (P–O–V 124 to 140°)", "O9": "2 P at 1.60 and 1.61 Å (120° apart)"}, "lowest_mixture_of_other_formulas": [{"formula": "V2P5O16", "space_group": "P2/c", "share_of_atoms": 0.885, "formation_energy_eV_per_atom": -2.464, "structure_is_from": "the Materials Project"}, {"formula": "P2O5", "space_group": "Pnma", "share_of_atoms": 0.108, "formation_energy_eV_per_atom": -2.224, "structure_is_from": "the Materials Project"}, {"formula": "P", "share_of_atoms": 0.008}], "energy_above_that_mixture_meV_per_atom": -30}, "measured": ["Measured on VP3O9 (Cc): volume 12.14 Å³/atom (diffraction)."], "notes_on_the_results": {"notes": ["The lowest orders that were compared lie within 1 meV per magnetic atom of each other, so in this method the crystal would order only below about 10 K, if at all, unless other pairs of spins couple more strongly.", "Through its 6 O, V shares corners with 6 P. Through its 4 O, each P shares corners with 2 V and 2 P (P–O–P 120 to 146°).", "The crystal lies 22 meV per atom above another structure of this formula, a measured one (COD 1530419) in space group Cc. That structure has a formation energy of −2.471 eV per atom and 12.3 Å³ per atom, and is listed with 78 atoms in its primitive cell. On its own mesh of k-points, that structure's gap is 1.6 eV in r²SCAN+U (a full calculation may find another magnetic order, and a gap that differs by about 1 eV).", "The magnetic order is undecided, since the lowest states are too close to rank with confidence.", "The gap depends on the order: in r²SCAN+U and on the same k-points, another state, with opposed spins and no net moment, has a gap that is 0.06 eV wider.", "Occupations of the d shells' natural orbitals, out of 1 for each spin, with U = 1 eV on V: V, majority 0.99 × 2, 0.24, 0.19, 0.13 and minority 0.20, 0.17, 0.09, 0.06 × 2.", "The electrons with a U may settle in several states, and this is the lowest that a search found in this cell.", "The band gap is direct, at a point near k = (0.17, 0, 0). Both edges of the gap belong to the majority spin. The conduction bands are as low at Γ, to within 0.01 eV. Here k is in the reciprocal axes of the conventional cell."]}, "run_times": {"relaxation_and_ground_state": ["The learned potential PET-OMat, first guess at the structure, which DFT may not use (52 atoms): 13 s on 4 vCPUs (AMD EPYC).", "r²SCAN+U single point, 17 runs: from 14 s (52 atoms, 3×3×3 k-mesh, light settings) to 2.7 min (52 atoms, 72 k-points, spin-polarised) on 16 vCPUs (Intel Xeon), summing to 16 min.", "r²SCAN+U single point, 2 runs (52 atoms, 8 k-points, spin-polarised, light settings): 38 to 55 s each on 4 vCPUs (Intel Xeon).", "r²SCAN+U search for the lowest filling of the orbitals, 2 runs (52 atoms, 4 k-points, spin-polarised, light settings): 88 s to 14 min each on 4 vCPUs (Intel Xeon).", "r²SCAN+U relaxation (52 atoms, 3×3×3 k-mesh, spin-polarised, 7 steps): 2.0 min on 16 vCPUs (Intel Xeon).", "r²SCAN+U single point with band energies, 2 runs (52 atoms, 72 k-points, spin-polarised): 2.0 min (bands at 19 k-points) and 2.4 min (bands at 43 k-points) on 16 vCPUs (Intel Xeon).", "Together these used 7.1 vCPU-hours."]}}